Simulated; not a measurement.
{"formula": "HgMoCl6", "space_group": "P-1", "property": "refractive index and optical absorption", "method": {"name": "r²SCAN+U+rVV10 by independent particles, moved to HSE06's gap, without excitons, local fields, phonons or spin–orbit coupling", "program": "dft", "known_error": "We have no test on magnets, and in our tests on 54 other crystals with direct gaps over 1.2 eV, it missed the refractive index measured below the gap by 3% on average."}, "notes": ["In a magnet one shift for all transitions is crude, and those within an ion's own shell, which colour many such crystals, are missing. Local fields would lower the index and the absorption most for light polarised perpendicular to its chains. If p, d or f levels of Hg form a band edge, spin–orbit coupling mixes them, which can brighten a weak or forbidden transition, though not one that parity forbids, and can shrink the spread between polarisations.", "Spin–orbit coupling, which is left out, may change the gap and this spectrum.", "The onsets share the error of HSE06's gap. In our one test on a magnet of a 4d or 5d metal HSE06's gap was about 2 eV wider than the measured one, and in 44 magnetic insulators of 3d metals it missed by 0.7 eV on average.", "The remaining notes are on the crystal's structure and ground state.", "r²SCAN+U+rVV10 can choose the wrong magnetic order, or give one to a crystal that really has none.", "With a U, an order of the d orbitals can distort a crystal far more than it really does."], "caution": "Some of these results are doubtful; see the notes after them.", "structure": {"cell": {"a": 6.144, "b": 6.25, "c": 6.418, "alpha": 97.17, "beta": 103.24, "gamma": 117.31}, "sites": [["Hg", "1a", 0, 0, 0], ["Mo", "1h", 0.5, 0.5, 0.5], ["Cl", "2i", 0.1055, 0.4451, 0.2682], ["Cl", "2i", 0.2776, 0.2636, 0.7164], ["Cl", "2i", 0.4218, 0.1137, 0.2576]], "relaxed_in": "r²SCAN+U+rVV10 (U = 2.7 eV on Mo)", "starting_structure": "a calculated one from the Alexandria database"}, "values": {"refractive_index_at_long_wavelengths": 2.15, "electronic_permittivity": 4.63, "refractive_index_at_589_nm": 2.39, "refractive_index_at_589_nm_by_polarisation": {"at 26° from b": 2.1, "at 41° from c": 2.45, "at 34° from a": 2.61}, "birefringence_at_long_wavelengths": 0.249, "birefringence_at_589_nm": 0.503, "abbe_number": null, "onset_of_direct_absorption_at_1_per_μm_eV": 1.76, "onset_above_band_gap_eV": 0.04, "onset_of_direct_absorption_at_10_per_μm_eV": 2.79, "direct_absorption_at_589_nm_per_μm": 1.1, "efficiency_of_an_ideal_solar_cell_0.5_μm_thick_by_direct_absorption_percent": 22.0}, "ground_state": {"method": "r²SCAN+U+rVV10", "program": "dft", "energy_above_hull_meV_per_atom": 33, "magnetic_order": "antiferromagnetic"}, "notes_on_the_results": {"notes": ["Every transition is moved up by 0.45 eV, which makes the least direct gap 1.76 eV, as in HSE06. The band gap in HSE06 is 1.72 eV, and without phonons nothing is absorbed between the two.", "The transition across r²SCAN+U+rVV10's least direct gap is forbidden or nearly so: its Kane energy 2|p|²/m is under 0.01 eV. No transition at that point up to 3.0 eV higher has a mean Kane energy of 1 eV.", "Some polarisation reaches 1 per μm at 1.76 eV, and at 2.48 eV all of them do, a spread of 0.72 eV. The first polarisation lies at 54° from a and the last at 37° from b, 66° apart. In between, the strongest absorption falls back to 0.03 per μm, at 2.01 eV.", "Up to 9 eV, the mean ε₂, smoothed by 0.1 eV, has peaks of 2.0 at 2.9 eV, 4.6 at 5.2 eV and 4.3 at 6.7 eV.", "Light of 589 nm lies above the direct gap, so the index there is the real part of a complex one, which we haven't tested and which can change fast with the wavelength. The mean index rises by 0.1988 from 656 to 486 nm, for an Abbe number of 7.0, which doesn't count, since the crystal absorbs at or near those wavelengths.", "Sunlight (AM1.5G) offers 22.0 mA/cm² above the band gap of 1.72 eV, of which a film 500 nm thick on a mirror, with no reflection at its front, absorbs 16.9. With only the radiative loss of a perfect absorber with that gap, a film's efficiency would be 22.0%.", "The remaining notes are on the crystal's structure and ground state.", "The crystal's relaxation began in space group C2/m with 8 atoms in the primitive cell, and didn't keep that symmetry.", "The gap in r²SCAN+U+rVV10 may be too narrow, but a U on Mo or W can also open a gap in a crystal that is really a metal."]}, "run_times": {"this_property": ["HSE06 single point with band energies, 2 runs (16 atoms, 24 k-points, bands at 7 k-points, spin-polarised): 99 s to 2.1 min each on 16 vCPUs (Intel Xeon).", "PBEsol+U single point, 2 runs (16 atoms, 12 k-points, spin-polarised): 8 to 9 s each on 4 vCPUs (Intel Xeon).", "PBEsol+U search for the lowest filling of the orbitals (16 atoms, 12 k-points, spin-polarised, light settings): 74 s on 4 vCPUs (Intel Xeon).", "r²SCAN+U+rVV10 single point with independent-particle optics (16 atoms, 108 k-points, 161 bands, k·p interpolation between the k-points, spin-polarised): 1.9 min on 16 vCPUs (Intel Xeon).", "r²SCAN+U+rVV10 single point with independent-particle optics (16 atoms, 108 k-points, 1 k-point for the optics, 35 empty bands, spin-polarised): 2.3 min on 16 vCPUs (Intel Xeon).", "Together these used 2.2 vCPU-hours."]}}